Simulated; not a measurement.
{"formula": "Ti6O", "space_group": "P-31c", "property": "shifts of the vibrations at Γ with pressure", "method": {"name": "harmonic modes at Γ, from force constants by perturbation theory in r²SCAN, in cells with 2% less and more volume, with the shape and atoms relaxed", "program": "The DFT code, with our own scripts for the modes and their slopes", "known_error": "In our only test on a metal, Sb, the slope was nearly twice the measured one, while in 14 insulators without moments, half of 62 measured slopes, all under 10 cm⁻¹ per GPa, were met within 0.4."}, "notes": ["A Grüneisen parameter is −d ln ν/d ln V, and a slope is that times the frequency over the bulk modulus, both at zero pressure and 0 K.", "In our tests, two codes' Grüneisen parameters differed by up to 0.15 for lines above 170 cm⁻¹, and mostly by up to 0.4 for those from 90 to 150, and none under 90 was compared. For a line near 90 cm⁻¹ that pressure softens fast, they were −5.9 and −4.4.", "The k-points can move a metal's low modes far: in our tests a denser mesh raised one by half in one metal, and made a large imaginary one real in another."], "caution": "Some of these results are doubtful; see the notes after them.", "structure": {"cell": {"a": 5.103, "c": 9.444}, "sites": [["Ti", "12i", -0.005, 0.3317, 0.619], ["O", "2c", "1/3", "2/3", 0.25]], "relaxed_in": "r²SCAN", "starting_structure": "a measured one from the Crystallography Open Database"}, "values": {"highest_mode_slope_cm-1_per_GPa": 5.7, "highest_mode_gruneisen_parameter": 1.57, "least_gruneisen_parameter_of_modes_from_50_cm-1": 0.0, "modes": [{"frequency_cm-1": 116, "symmetry": "Eg", "allowed_in": "Raman", "gruneisen_parameter": 0.0, "slope_cm-1_per_GPa": 0.0, "kinetic_energy_and_motion": "Ti 99%"}, {"frequency_cm-1": 122, "symmetry": "Eu", "allowed_in": "infrared", "gruneisen_parameter": 0.5, "slope_cm-1_per_GPa": 0.4, "kinetic_energy_and_motion": "Ti 100%; turns Ti₆O groups"}, {"frequency_cm-1": 123, "symmetry": "Eg", "allowed_in": "Raman", "gruneisen_parameter": 0.2, "slope_cm-1_per_GPa": 0.2, "kinetic_energy_and_motion": "Ti 97%; shifts Ti₆O groups"}, {"frequency_cm-1": 171, "symmetry": "Eu", "allowed_in": "infrared", "gruneisen_parameter": 1.05, "slope_cm-1_per_GPa": 1.3, "kinetic_energy_and_motion": "Ti 100%; bends Ti₆O groups"}, {"frequency_cm-1": 184, "symmetry": "Eg", "allowed_in": "Raman", "gruneisen_parameter": 0.96, "slope_cm-1_per_GPa": 1.2, "kinetic_energy_and_motion": "Ti 92%; bends Ti₆O groups"}, {"frequency_cm-1": 193, "symmetry": "Eu", "allowed_in": "infrared", "gruneisen_parameter": 1.19, "slope_cm-1_per_GPa": 1.6, "kinetic_energy_and_motion": "Ti 97%; bends Ti₆O groups"}, {"frequency_cm-1": 207, "symmetry": "Eg", "allowed_in": "Raman", "gruneisen_parameter": 1.15, "slope_cm-1_per_GPa": 1.7, "kinetic_energy_and_motion": "Ti 100%"}, {"frequency_cm-1": 216, "symmetry": "A1u", "allowed_in": "neither Raman nor infrared", "gruneisen_parameter": 1.39, "slope_cm-1_per_GPa": 2.1, "kinetic_energy_and_motion": "Ti 100%; bends Ti₆O groups"}, {"frequency_cm-1": 239, "symmetry": "A2u", "allowed_in": "infrared", "gruneisen_parameter": 1.44, "slope_cm-1_per_GPa": 2.4, "kinetic_energy_and_motion": "Ti 100%; turns Ti₆O groups"}, {"frequency_cm-1": 242, "symmetry": "A2g", "allowed_in": "neither Raman nor infrared", "gruneisen_parameter": 1.33, "slope_cm-1_per_GPa": 2.3, "kinetic_energy_and_motion": "Ti 96%; shifts Ti₆O groups"}, {"frequency_cm-1": 251, "symmetry": "A1u", "allowed_in": "neither Raman nor infrared", "gruneisen_parameter": 1.5, "slope_cm-1_per_GPa": 2.7, "kinetic_energy_and_motion": "Ti 100%; bends Ti₆O groups"}, {"frequency_cm-1": 256, "symmetry": "A2g", "allowed_in": "neither Raman nor infrared", "gruneisen_parameter": 1.34, "slope_cm-1_per_GPa": 2.4, "kinetic_energy_and_motion": "Ti 98%; turns Ti₆O groups"}, {"frequency_cm-1": 256, "symmetry": "Eg", "allowed_in": "Raman", "gruneisen_parameter": 1.5, "slope_cm-1_per_GPa": 2.7, "kinetic_energy_and_motion": "Ti 100%"}, {"frequency_cm-1": 264, "symmetry": "A1g", "allowed_in": "Raman", "gruneisen_parameter": 1.75, "slope_cm-1_per_GPa": 3.3, "kinetic_energy_and_motion": "Ti 100%; bends Ti₆O groups"}, {"frequency_cm-1": 265, "symmetry": "Eu", "allowed_in": "infrared", "gruneisen_parameter": 1.68, "slope_cm-1_per_GPa": 3.1, "kinetic_energy_and_motion": "Ti 100%; stretches Ti–O antisymmetrically"}, {"frequency_cm-1": 282, "symmetry": "A1g", "allowed_in": "Raman", "gruneisen_parameter": 1.61, "slope_cm-1_per_GPa": 3.2, "kinetic_energy_and_motion": "Ti 100%; bends Ti₆O groups"}, {"frequency_cm-1": 285, "symmetry": "Eg", "allowed_in": "Raman", "gruneisen_parameter": 1.3, "slope_cm-1_per_GPa": 2.6, "kinetic_energy_and_motion": "Ti 97%; bends Ti₆O groups"}, {"frequency_cm-1": 285, "symmetry": "Eu", "allowed_in": "infrared", "gruneisen_parameter": 1.16, "slope_cm-1_per_GPa": 2.3, "kinetic_energy_and_motion": "Ti 92%; bends Ti₆O groups"}, {"frequency_cm-1": 303, "symmetry": "A2g", "allowed_in": "neither Raman nor infrared", "gruneisen_parameter": 0.97, "slope_cm-1_per_GPa": 2.1, "kinetic_energy_and_motion": "Ti 93%; bends Ti₆O groups"}, {"frequency_cm-1": 312, "symmetry": "A2u", "allowed_in": "infrared", "gruneisen_parameter": 0.96, "slope_cm-1_per_GPa": 2.1, "kinetic_energy_and_motion": "Ti 92%; bends Ti₆O groups"}, {"frequency_cm-1": 350, "symmetry": "A1g", "allowed_in": "Raman", "gruneisen_parameter": 1.26, "slope_cm-1_per_GPa": 3.1, "kinetic_energy_and_motion": "Ti 100%; stretches Ti–O symmetrically"}, {"frequency_cm-1": 357, "symmetry": "A1u", "allowed_in": "neither Raman nor infrared", "gruneisen_parameter": 1.26, "slope_cm-1_per_GPa": 3.2, "kinetic_energy_and_motion": "Ti 100%; stretches Ti–O symmetrically"}, {"frequency_cm-1": 489, "symmetry": "Eg", "allowed_in": "Raman", "gruneisen_parameter": 1.64, "slope_cm-1_per_GPa": 5.7, "kinetic_energy_and_motion": "O 84%, Ti 16%; stretches Ti–O antisymmetrically"}, {"frequency_cm-1": 489, "symmetry": "Eu", "allowed_in": "infrared", "gruneisen_parameter": 1.63, "slope_cm-1_per_GPa": 5.7, "kinetic_energy_and_motion": "O 84%, Ti 16%; stretches Ti–O antisymmetrically"}, {"frequency_cm-1": 509, "symmetry": "A2g", "allowed_in": "neither Raman nor infrared", "gruneisen_parameter": 1.57, "slope_cm-1_per_GPa": 5.7, "kinetic_energy_and_motion": "O 87%; stretches Ti–O antisymmetrically"}, {"frequency_cm-1": 511, "symmetry": "A2u", "allowed_in": "infrared", "gruneisen_parameter": 1.57, "slope_cm-1_per_GPa": 5.7, "kinetic_energy_and_motion": "O 87%; stretches Ti–O antisymmetrically"}], "bulk_modulus_GPa": 141, "percent_change_of_axes_for_1_percent_of_volume": {"a": 0.34, "c": 0.31}}, "ground_state": {"method": "r²SCAN", "program": "dft", "energy_above_hull_meV_per_atom": 0, "magnetic_order": "none"}, "notes_on_the_results": {"notes": ["If it's really a metal, free electrons largely hide the infrared lines.", "A separate calculation of its harmonic spectrum, by frozen waves, found no imaginary mode at its own wavevectors."]}, "run_times": {"this_property": ["r²SCAN relaxation in a fixed cell, 5 runs (14 atoms, 600 k-points): from 9 s (1 step) to 25 s (5 steps) on 16 vCPUs (AMD EPYC), summing to 80 s.", "r²SCAN DFPT Γ-point phonons with their ground state, 3 runs (14 atoms, 600 k-points): 15 to 22 min each on 16 vCPUs (AMD EPYC), summing to 54 min.", "Together these used 15 vCPU-hours."]}}